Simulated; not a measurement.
{"formula": "YRuGe2", "space_group": "Immm", "property": "Bader charges", "method": {"name": "r²SCAN, with Bader's analysis of the density", "program": "our DFT code", "known_error": "In our tests on over 100 crystals, our DFT code's and VASP's mean charges of an element differed by 0.01 e in the median, and by about 0.3 e at most, in perchlorates, where our DFT code's match a calculation with all the electrons."}, "notes": ["Sites are numbered by element in the order of the structure's list, and are given only where an element's atoms differ by 0.05 e or more.", "A Bader charge is not an oxidation state: in a salt it's usually smaller, and in an alloy it also counts how the atoms share the space.", "Our own script averages the atoms' charges, and gives any maximum of the density on a bond between two like atoms of a non-metal or metalloid to those atoms.", "Electrons between the atoms, as in an electride, count as an atom's unless the density has a maximum there."], "structure": {"cell": {"a": 4.214, "b": 9.005, "c": 15.943}, "sites": [["Y", "4g", 0, 0.2434, 0], ["Y", "4i", 0, 0, 0.2088], ["Ru", "8l", 0, 0.249, 0.3567], ["Ge", "4i", 0, 0, 0.4194], ["Ge", "4j", 0.5, 0, 0.0781], ["Ge", "8l", 0, 0.3416, 0.2003]], "relaxed_in": "r²SCAN", "starting_structure": "a calculated one from the Alexandria database"}, "values": {"mean_charges_e": {"Y": 1.71, "Ru": -0.95, "Ge": -0.38}, "charges_of_unlike_sites_e": {"Y1": 1.75, "Y2": 1.67, "Ge1": -0.28, "Ge2": -0.79, "Ge3": -0.23}, "mean_basin_volumes_Å3": {"Y": 15.4, "Ru": 20.5, "Ge": 19.8}}, "ground_state": {"method": "r²SCAN", "program": "our DFT code", "energy_above_hull_meV_per_atom": 58, "magnetic_order": "none"}, "run_times": {"this_property": ["Our DFT code, r²SCAN single point with Bader charges (16 atoms, 288 k-points): 18 s on 16 vCPUs (Intel Xeon)."]}}